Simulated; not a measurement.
{"formula": "Ag2Cu2TeO6", "space_group": "C2/m", "property": "lattice thermal conductivity", "of": {"temperature_K": 300}, "method": {"name": "the phonons' Boltzmann equation with three-phonon, four-phonon and isotope scattering but none by spins, and wave-like tunnelling between branches, on forces from r²SCAN", "program": "The DFT code, phono3py 4.13 and FourPhonon 1.3, with our own scripts for the force constants", "known_error": "In our test of r²SCAN near 300 K on 44 crystals that are bonded in three dimensions, it lay typically 13% above single crystals' measured values and 50% above polycrystals', and one in ten was off by a factor of 2. None of those was a metal or a magnet, or held hydrogen."}, "notes": ["The crystal is taken as perfectly ordered, and any mixing of its elements on one kind of site, as in a solid solution, would usually lower the conductivity, and greatly if their masses differ widely.", "The conductivity is a mean over directions, for the perfect lattice as it is at 0 K, whether or not that survives to this temperature.", "The force constants were fitted to the forces in 64 randomly displaced supercells, with Born charges found by perturbation theory with PBEsol+U, on the crystal as relaxed in that, with a U of 7 eV on Cu.", "The strongest bonds set the cubic forces' share, which says little of a loosely held atom.", "The carriers' medians are weighted by the heat that each mode carries, and that of the free path needn't be the product of the other two. These medians follow whichever modes still carry the heat, so more scattering can raise them.", "Branches are counted from the lowest at each wavevector.", "The phonons' mesh has 810 wavevectors, and a listed mode's share of the heat is that of all its equivalent wavevectors together. The modes nearest Γ also stand for the longer waves that the mesh misses, so their shares, and those of the lowest frequencies, depend on the mesh. The four-phonon rates are sampled at random, so the lifetime and share of a mode that is scattered mostly that way can be far off.", "Tunnelling between branches is in the conductivity, and is left out of the shares of the heat and of the medians.", "An element's sites are numbered in the order in which the structure lists them.", "The heat capacity and the diffusivity too are the vibrations' alone.", "Wavevectors q are in the reciprocal axes of the conventional cell.", "The values leave out spin–orbit coupling.", "The remaining notes are on the crystal's structure and ground state.", "r²SCAN binds monovalent Cu in oxides too weakly against divalent Cu and the metal, by about 0.1 eV for each Cu atom in our test against measurement. So it makes Cu₂O unstable against CuO and Cu, though the real one is stable.", "r²SCAN can choose the wrong magnetic order, or give one to a crystal that really has none."], "caution": "Some of these results are doubtful; see the notes after them.", "values": {"conductivity_W_per_m_K": 5.7, "conductivity_by_axis_W_per_m_K": {"a": 4.2, "b": 6.7, "c": 6.4}, "principal_conductivities_W_per_m_K": [3.8, 6.6, 6.7], "isotopically_pure_conductivity_W_per_m_K": 5.8, "conductivity_in_100_nm_grains_W_per_m_K": 4.2, "conductivity_by_axis_within_one_100_nm_grain_W_per_m_K": {"a": 3.1, "b": 5.5, "c": 4.1}, "frequency_below_which_heat_is_carried_in_100_nm_grains_cm-1": {"50%": 102, "90%": 230}, "percent_of_heat_by_the_lowest_three_branches_in_100_nm_grains": 27, "lattice_thermal_diffusivity_mm2_per_s": 2.4, "isochoric_heat_capacity_MJ_per_m3_K": 2.4, "heat_carriers": {"median_free_path_nm": 16, "median_speed_km_per_s": 2.6, "median_lifetime_ps": 5.3, "percent_of_heat_capacity_that_carries_half_the_heat": 1.9}, "frequency_below_which_heat_is_carried_cm-1": {"50%": 71, "90%": 219}, "percent_of_heat_by_frequency_cm-1": {"0 to 50": 41, "50 to 100": 20, "100 to 150": 15, "150 to 200": 10, "200 to 250": 9, "250 to 300": 2, "over 300": 4}, "percent_of_heat_by_branch": {"1": 22, "2": 13, "3": 6, "4": 3, "5": 8, "6": 4, "7 to 33": 43}, "modes_that_carry_the_most_heat": [{"branch": 1, "at": "q = (1/9, 0, 0)", "equivalent_wavevectors": 2, "frequency_cm-1": 7, "speed_km_per_s": 3.3, "lifetime_ps": 150, "percent_of_heat": 3.7}, {"branch": 2, "at": "q = (0, 1/5, 1/9)", "equivalent_wavevectors": 4, "frequency_cm-1": 32, "speed_km_per_s": 4.3, "lifetime_ps": 34, "percent_of_heat": 2.6}, {"branch": 3, "at": "q = (0, 0, 1/9)", "equivalent_wavevectors": 2, "frequency_cm-1": 32, "speed_km_per_s": 5.2, "lifetime_ps": 40, "percent_of_heat": 2.1}, {"branch": 1, "at": "q = (1/9, 1/5, 0)", "equivalent_wavevectors": 4, "frequency_cm-1": 11, "speed_km_per_s": 2.3, "lifetime_ps": 83, "percent_of_heat": 1.8}, {"branch": 2, "at": "q = (1/9, 1/5, −1/9)", "equivalent_wavevectors": 4, "frequency_cm-1": 30, "speed_km_per_s": 3.2, "lifetime_ps": 43, "percent_of_heat": 1.6}, {"branch": 1, "at": "q = (0, 1/5, 1/9)", "equivalent_wavevectors": 4, "frequency_cm-1": 19, "speed_km_per_s": 2.1, "lifetime_ps": 77, "percent_of_heat": 1.4}, {"branch": 2, "at": "q = (1/9, 0, 0)", "equivalent_wavevectors": 2, "frequency_cm-1": 18, "speed_km_per_s": 2.5, "lifetime_ps": 89, "percent_of_heat": 1.3}, {"branch": 3, "at": "q = (1/9, 0, 1/9)", "equivalent_wavevectors": 2, "frequency_cm-1": 37, "speed_km_per_s": 5.1, "lifetime_ps": 24, "percent_of_heat": 1.2}], "heat_capacity_weighted_anharmonic_linewidth_percent_of_frequency": 3.3, "that_linewidth_without_four_phonon_scattering_percent": 1.8, "cubic_forces_at_classical_thermal_displacements_percent_of_harmonic": 17, "four_phonon_percent_of_heat_carrying_phonons_scattering": 20, "tunnelling_percent_of_conductivity": 6}, "structure": {"cell": {"a": 5.617, "b": 8.763, "c": 6.17, "beta": 83.73}, "sites": [["Ag", "4g", 0, 0.1716, 0], ["Cu", "4h", 0, 0.336, 0.5], ["Te", "2c", 0, 0, 0.5], ["O", "4i", 0.2973, 0, 0.6391], ["O", "8j", 0.1319, 0.1645, 0.3132]], "relaxed_in": "r²SCAN", "starting_structure": "a calculated one, made by putting other elements into a structure from the Materials Project or the Crystallography Open Database and relaxing it with the learned potential PET-OMat"}, "ground_state": {"method": "r²SCAN", "program": "dft", "energy_above_hull_meV_per_atom": 11, "magnetic_order": "antiferromagnetic"}, "notes_on_the_results": {"notes": ["The direction of the lowest principal value lies 17° from the normal to b and c.", "The forces are those of the antiferromagnetic state that was calculated, at 0 K. Its spins then have less symmetry than the crystal, so the fit averages the force constants over their domains, and misses the harmonic forces by 0.9%. Heat that the spins carry is left out, and so is their scattering of phonons. That scattering would lower the lattice's part, above all where the spins are disordered. In our test at 300 K, MnF₂, MnO and MnTe, and NiO and Fe₂O₃ with a U, came out at 0.7 to 1.4 times their measured conductivities, but Cr₂O₃ at 3.4 times.", "The conductivity would be 50% higher without four-phonon scattering, and unchanged in the relaxation-time approximation. The rise without four-phonon scattering is more than those collisions' share suggests, partly since it rests on modes with little other scattering, which are sampled coarsely.", "Our own correction for the longest sound waves, which phono3py's mesh samples poorly, gives 8% of the conductivity.", "The grains' walls are taken to scatter every phonon. The conductivity in grains includes 0.34 W/(m K) of tunnelling, which was calculated again with the walls' scattering added to the modes' widths. The values by axis within one grain include tunnelling.", "Tunnelling isn't calculated again for the mean values without four-phonon scattering and with one isotope of each element, but is held at 0.34 W/(m K).", "By the fitted force constants, the lowest optical mode at Γ is 45 cm⁻¹, moving the atoms mostly along a, with 61% of its kinetic energy on Ag, 17% on Cu and 15% on Te; and the lowest mode of the waves that double the cell, at q = (0, 0, 1/2), is 17 cm⁻¹, moving the atoms mostly along a, with 39% of its kinetic energy on Te, 37% on Cu and 24% on O (16% on O2). Under 40 cm⁻¹ the fit can be off by tens of cm⁻¹, and can hide a weak instability. A mode can be low because its atoms are heavy, so these shares needn't show which atom is held most loosely.", "In its harmonic spectrum, by frozen waves, a mode at Γ or on the zone's boundary is too soft, beside the calculation's noise, to be sure of its frequency or that it's real.", "The remaining notes are on the crystal's structure and ground state.", "Without a U, the gap in r²SCAN of a compound with moments on an open d shell can be several times too narrow."]}, "run_times": {"this_property": ["Drawing of randomly displaced supercells: 2 s on 4 vCPUs (AMD EPYC).", "r²SCAN single point, 68 runs (spin-polarised): from 27 s (66 atoms, 2×2×2 k-mesh) to 2.3 min (110 atoms, 12 k-points) on 16 vCPUs, summing to 64 min.", "PBEsol+U single point, 4 runs (22 atoms, spin-polarised): from 10 s (40 k-points) to 27 s (192 k-points) on 16 vCPUs (AMD EPYC), summing to 73 s.", "PBEsol+U single point, 2 runs (22 atoms, 24 k-points, spin-polarised, light settings): 13 to 14 s each on 4 vCPUs (AMD EPYC).", "PBEsol+U search for the lowest filling of the orbitals, 2 runs (22 atoms, 12 k-points, spin-polarised, light settings): 10 to 30 s each on 4 vCPUs (AMD EPYC).", "PBEsol+U relaxation (22 atoms, 72 k-points, spin-polarised, 8 steps): 46 s on 16 vCPUs (AMD EPYC).", "PBEsol+U single point with band energies, 3 runs (22 atoms, 140 k-points, spin-polarised): from 17 s (bands at 22 k-points) to 49 s (bands at 239 k-points) on 16 vCPUs (AMD EPYC), summing to 85 s.", "PBEsol+U DFPT permittivity and Born charges with their ground state (22 atoms, 90 k-points, further k-points of its own for the field's response, spin-polarised): 2.8 min on 16 vCPUs (AMD EPYC).", "phono3py and FourPhonon, phonon Boltzmann transport with three-phonon scattering and randomly sampled four-phonon processes, after a fit of force constants to given forces (11 atoms, 810 three-phonon q-points): 6.4 min on 16 vCPUs (AMD EPYC).", "Together these used 21 vCPU-hours."]}}